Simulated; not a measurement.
{"formula": "Cu5CdBr12", "space_group": "C2/m", "property": "relaxed structure and formation energy", "method": {"name": "r²SCAN+U+rVV10 (U = 3 eV on Cu)", "program": "dft", "known_error": "On oxides, oxysalts and halides of mono- and divalent Cu in our tests, each left out of the fit of its elements' energies, it missed measured formation enthalpies by 0.02 eV per atom on average. Its competing phases and elements may have used any of our builds. Put on one zero, their energies agreed within 0.13 meV per atom in nine of ten, but about one magnetic run in fifty ended in another state."}, "notes": ["The hull is built from a list of measured and predicted phases of these elements, in the same method. Most of those were relaxed by a learned potential and then loosely by DFT, which in a few left the potential's cell as it was.", "The energies of the metals with a U, and of O₂, F₂ and Cl₂, each have a shift that is fitted to measured formation enthalpies.", "A label such as Cu1 counts that element's sites, in the structure's order.", "The formation energy is relative to Cu's fitted energy, hcp Cd and solid Br₂.", "Our list of phases has no other structure of this formula, so none was compared.", "A non-collinear magnetic order, of which none was calculated, may be lower.", "In our tests on five chlorides and bromides, the gap in r²SCAN with a U was up to 1.5 eV too narrow.", "r²SCAN+U+rVV10 can choose the wrong magnetic order, or give one to a crystal that really has none."], "caution": "Some of these results are doubtful; see the notes after them.", "values": {"formation_energy_eV_per_atom": -0.533, "energy_above_hull_meV_per_atom": 18, "band_gap_eV": 0.83, "density_g_per_cm3": 5.02, "volume_Å3_per_atom": 25.52, "magnetic_order": "antiferromagnetic", "kind_of_order_is_decided_in_this_method": true, "net_moment_μB_per_formula_unit": 0.0, "dimensions_of_bonding": 2, "is_polar": false, "nearest_neighbours_Å": {"Cu–Br": 2.43, "Cd–Br": 2.66}, "neighbours": {"Cu1, Cu2 and Cu3": "6 Br (4 at 2.43 to 2.45 and 2 at 3.00 to 3.08 Å) [CuBr₆ octahedron, uneven bonds, angles 86 to 97°]", "Cd": "6 Br (4 at 2.66 and 2 at 2.98 Å) [CdBr₆ octahedron, uneven bonds, angles 86 to 94°]", "Br1": "2 Cu at 2.45 Å (93° apart) and 1 Cd at 2.98 Å", "Br2 and Br3": "3 Cu (2 at 2.43 to 2.45 and 1 at 3.05 to 3.08 Å, the nearest two 94° apart)", "Br4": "2 Cu at 2.44 and 3.00 Å and 1 Cd at 2.66 Å"}, "shortest_distances_of_other_pairs_Å": {"Cu–Cu": 3.55, "Cu–Cd": 3.57}, "lowest_mixture_of_other_formulas": [{"formula": "CuBr2", "space_group": "C2/m", "share_of_atoms": 0.833, "formation_energy_eV_per_atom": -0.451, "structure_is_from": "the Materials Project"}, {"formula": "CdBr2", "space_group": "P6_3mc", "share_of_atoms": 0.167, "formation_energy_eV_per_atom": -1.048, "structure_is_from": "the Materials Project"}], "energy_above_that_mixture_meV_per_atom": 18}, "structure": {"cell": {"a": 7.032, "b": 10.688, "c": 12.452, "beta": 79.02}, "sites": [["Cu", "2a", 0, 0, 0], ["Cu", "4g", 0, 0.3328, 0], ["Cu", "4h", 0, 0.1661, 0.5], ["Cd", "2d", 0, 0.5, 0.5], ["Br", "4i", 0.1669, 0, 0.3833], ["Br", "4i", 0.4254, 0, 0.8805], ["Br", "8j", 0.078, 0.1667, 0.1181], ["Br", "8j", 0.1779, 0.318, 0.373]], "relaxed_in": "r²SCAN+U+rVV10 (U = 3 eV on Cu)", "before_relaxation": {"source": "a calculated one from the Alexandria database", "space_group": "C2/m", "cell": {"a": 7.712, "b": 10.762, "c": 13.709, "beta": 90.26}, "sites": [["Cu", "2a", 0, 0, 0], ["Cu", "4g", 0, 0.3331, 0], ["Cu", "4h", 0, 0.1657, 0.5], ["Cd", "2d", 0, 0.5, 0.5], ["Br", "4i", 0.1273, 0, 0.401], ["Br", "4i", 0.4012, 0, 0.8924], ["Br", "8j", 0.1003, 0.1663, 0.1071], ["Br", "8j", 0.11, 0.3156, 0.3834]]}}, "notes_on_the_results": {"notes": ["DFT reaches this structure both by itself and after a learned potential has taken the relaxation's first steps. No distortion of lower symmetry was looked for, except any that an order of spins or orbitals brings, so the crystal may be unstable against one.", "The crystal's relaxation moved far from the starting structure.", "Through their 6 Br, Cu1 and Cu2 each share edges with 6 Cu. Through its 6 Br, Cu3 shares edges with 3 Cu and 3 Cd. Through its 6 Br, Cd shares edges with 6 Cu.", "The strongest bonds, judged by their lengths, form layers, and the shortest contact between those is Br–Br at 3.75 Å.", "Occupations of the d shells' natural orbitals, out of 1 for each spin, with U = 3 eV on Cu: Cu1, majority 1.00 × 3, 0.99 × 2 and minority 1.00 × 3, 0.99, 0.57; Cu2, majority 1.00 × 3, 0.99 × 2 and minority 1.00 × 3, 0.99, 0.56; Cu3, majority 1.00 × 4, 0.99 and minority 1.00 × 3, 0.99, 0.56.", "The electrons with a U may settle in several states, and this is the lowest that a search found in this cell.", "Whether the band gap is direct is left open, since the calculated cell, of 36 atoms, is nearly 6 copies of a smaller one, whose bands it folds together."]}, "run_times": {"relaxation_and_ground_state": ["The learned potential PET-MAD, first guess at the structure, which DFT may not use (18 atoms): 20 s on 4 vCPUs (AMD EPYC).", "r²SCAN+U+rVV10 single point, 46 runs (spin-polarised): from 9 s (18 atoms, 32 k-points, light settings) to 40 s (36 atoms, 16 k-points, light settings) on 16 vCPUs (Intel Xeon), summing to 16 min.", "r²SCAN+U+rVV10 single point (18 atoms, 32 k-points, light settings): 9 s on 4 vCPUs (Intel Xeon).", "r²SCAN+U+rVV10 search for the lowest filling of the orbitals, 2 runs (18 atoms, 9 k-points, spin-polarised, light settings): 52 s to 2.9 min each on 4 vCPUs (Intel Xeon).", "r²SCAN+U+rVV10 search for the lowest filling of the orbitals (36 atoms, 4 k-points, spin-polarised, light settings): 26 s on 16 vCPUs (Intel Xeon).", "r²SCAN+U+rVV10 relaxation, 9 runs (spin-polarised): from 14 s (18 atoms, 24 k-points, 2 steps) to 2.1 min (36 atoms, 48 k-points, 4 steps) on 16 vCPUs (Intel Xeon), summing to 11 min.", "r²SCAN+U+rVV10 single point with band energies, 2 runs (36 atoms, 48 k-points, spin-polarised): 3.4 min (bands at 113 k-points) and 3.9 min (bands at 44 k-points) on 16 vCPUs (Intel Xeon).", "Together these used 9.6 vCPU-hours."]}}